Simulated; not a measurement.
{"series": "Loss of H from SiH2Z2 as a radical, in the gas", "what_changes": "the ligand Z, which stays", "about": "These values are gathered from the members' own records, and the series may have further members that aren't given here. A pair of members is compared in the methods that have both. The methods disagree on it if two put it in opposite orders, each by more than any stated margin, and it's otherwise too close to tell if one is within that margin. Signs are counted likewise. A percentage is null where the mean size is within the margin. Agreement between methods doesn't show that they're right.", "quantities": [{"quantity": "the reaction's enthalpy at 298 K, in kJ/mol", "methods_and_checks": ["Single points, in Gaussian bases, on PBE0-D3(BJ) structures, with shared vibrational and spin–orbit terms. CCSD(T) is in a triple-zeta basis, with MP2's correction to quadruple zeta. A member may never have been made. The check that follows covers only the members that are marked as within it. On 36 measured main-group bond enthalpies (nearly all to H, halogens or alkyls, and none of them to Ga or In), ωB97M-V is off by a mean of 10 kJ/mol (3.1%), and passes the marks that were set beforehand."], "members": [{"member": "SiH2Me2 (Z = Me)", "note": "It's within the check.", "ωB97M-V": 395.3, "PBE0-D3(BJ)": 371.0, "r²SCAN-D4": 372.7, "ωB97M(2)": 393.8, "CCSD(T)": 391.6}, {"member": "SiH2Et2 (Z = Et)", "note": "It's within the check.", "ωB97M-V": 394.7, "PBE0-D3(BJ)": 369.9, "r²SCAN-D4": 371.7, "ωB97M(2)": 392.6, "CCSD(T)": 390.3}, {"member": "SiH2(SiH3)2 (Z = SiH3, silyl)", "note": "It's within the check.", "ωB97M-V": 363.5, "PBE0-D3(BJ)": 343.6, "r²SCAN-D4": 343.6, "ωB97M(2)": 363.9, "CCSD(T)": 361.0}, {"member": "SiH2F2 (Z = F)", "note": "It's within the check.", "ωB97M-V": 403.8, "PBE0-D3(BJ)": 380.8, "r²SCAN-D4": 382.0, "ωB97M(2)": 403.5, "CCSD(T)": 405.6}, {"member": "SiH2Cl2 (Z = Cl)", "note": "It's within the check.", "ωB97M-V": 385.5, "PBE0-D3(BJ)": 362.4, "r²SCAN-D4": 362.7, "ωB97M(2)": 386.2, "CCSD(T)": 385.7}, {"member": "SiH2Br2 (Z = Br)", "note": "It's within the check.", "ωB97M-V": 376.9, "PBE0-D3(BJ)": 353.9, "r²SCAN-D4": 354.0, "ωB97M(2)": 377.6, "CCSD(T)": 377.3}, {"member": "SiH2I2 (Z = I)", "note": "It's within the check.", "ωB97M-V": 365.2, "PBE0-D3(BJ)": 342.2, "r²SCAN-D4": 341.9, "ωB97M(2)": 365.7, "CCSD(T)": 364.1}, {"member": "SiH2(NHtBu)2 (Z = NHtBu, tert-butylamido)", "note": "It's within the check.", "ωB97M-V": 397.1, "PBE0-D3(BJ)": 370.4, "r²SCAN-D4": 370.8, "ωB97M(2)": 394.7, "CCSD(T)": 393.1}, {"member": "SiH2(NMe2)2 (Z = NMe2, dimethylamido)", "note": "It's within the check.", "ωB97M-V": 390.1, "PBE0-D3(BJ)": 364.9, "r²SCAN-D4": 364.0, "ωB97M(2)": 388.3, "CCSD(T)": 386.8}, {"member": "SiH2(NEt2)2 (Z = NEt2, diethylamido)", "note": "It's within the check.", "ωB97M-V": 392.5, "PBE0-D3(BJ)": 366.6, "r²SCAN-D4": 365.5, "ωB97M(2)": 389.8, "CCSD(T)": 388.2}], "agreement": {"margin": 4.0, "all methods": {"on_each_member's_sign": {"agree": 10, "disagree": 0}, "on_each_pair's_order": {"agree": 34, "disagree": 0, "too_close_to_tell": 11}}, "PBE0-D3(BJ) against ωB97M-V": {"on_each_member's_sign": {"agree": 10, "disagree": 0}, "on_each_pair's_order": {"agree": 36, "disagree": 0, "too_close_to_tell": 9}, "mean_difference": -23.9, "mean_absolute_difference_as_percent_of_the_mean_size": 6.2, "mean_absolute_difference_in_changes_between_members_as_percent_of_their_mean_size": 14.0}, "r²SCAN-D4 against ωB97M-V": {"on_each_member's_sign": {"agree": 10, "disagree": 0}, "on_each_pair's_order": {"agree": 36, "disagree": 0, "too_close_to_tell": 9}, "mean_difference": -23.6, "mean_absolute_difference_as_percent_of_the_mean_size": 6.1, "mean_absolute_difference_in_changes_between_members_as_percent_of_their_mean_size": 16.2}, "ωB97M(2) against ωB97M-V": {"on_each_member's_sign": {"agree": 10, "disagree": 0}, "on_each_pair's_order": {"agree": 36, "disagree": 0, "too_close_to_tell": 9}, "mean_difference": -0.85, "mean_absolute_difference_as_percent_of_the_mean_size": 0.3, "mean_absolute_difference_in_changes_between_members_as_percent_of_their_mean_size": 10.3}, "CCSD(T) against ωB97M-V": {"on_each_member's_sign": {"agree": 10, "disagree": 0}, "on_each_pair's_order": {"agree": 35, "disagree": 0, "too_close_to_tell": 10}, "mean_difference": -2.09, "mean_absolute_difference_as_percent_of_the_mean_size": 0.7, "mean_absolute_difference_in_changes_between_members_as_percent_of_their_mean_size": 16.7}}}, {"quantity": "the length of the bond that breaks, in Å", "methods_and_checks": ["Relaxed in PBE0-D3(BJ), in the DFT code. On 33 measured gas-phase bond lengths, PBE0-D3(BJ) is off by a mean of 0.009 Å (0.5%), and passes the marks that were set beforehand."], "members": [{"member": "SiH2Me2 (Z = Me)", "PBE0-D3(BJ)": 1.491}, {"member": "SiH2Et2 (Z = Et)", "PBE0-D3(BJ)": 1.492}, {"member": "SiH2(SiH3)2 (Z = SiH3, silyl)", "PBE0-D3(BJ)": 1.489}, {"member": "SiH2F2 (Z = F)", "PBE0-D3(BJ)": 1.473}, {"member": "SiH2Cl2 (Z = Cl)", "PBE0-D3(BJ)": 1.474}, {"member": "SiH2Br2 (Z = Br)", "PBE0-D3(BJ)": 1.475}, {"member": "SiH2I2 (Z = I)", "PBE0-D3(BJ)": 1.477}, {"member": "SiH2(NHtBu)2 (Z = NHtBu, tert-butylamido)", "PBE0-D3(BJ)": 1.49}, {"member": "SiH2(NMe2)2 (Z = NMe2, dimethylamido)", "PBE0-D3(BJ)": 1.493}, {"member": "SiH2(NEt2)2 (Z = NEt2, diethylamido)", "PBE0-D3(BJ)": 1.491}]}]}